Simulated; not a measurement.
{"formula": "SnGeTe2", "space_group": "Pm", "property": "surface energy and band edges", "of": {"face": "(0 1 0)", "termination": "half a plane of GeTe, with SnTe at 2.16 Å beneath it as cut"}, "method": {"name": "r²SCAN+rVV10 on a slab, with HSE06 for the band edges that are marked so", "program": "dft", "known_error": "In our tests on ten faces, ionisation energies were on average 0.4 eV off in HSE06 and 0.8 in r²SCAN, and up to 1.1 and 1.7 too low (MgO), and seven faces' affinities 0.3 and 0.4 eV off on average, and up to 0.9 and 1.2; the surface energy is untested."}, "notes": ["The cut leaves half of one plane on each side, and a face that ends in a whole plane can have very different values.", "The cut breaks 7.2 Sn–Te (3.03 to 3.20 Å) and 3.6 Ge–Te (2.85 Å) bonds per nm², besides 3.6 Ge–Te (3.41 Å) contacts, for the two new faces together.", "The slab is bare and stoichiometric. A learned potential (PET-OMat) chose its cut and starting positions, from which r²SCAN+rVV10 relaxed it, with its middle held. A reconstruction may have been missed.", "The remaining notes are on the crystal's structure and ground state.", "With spin–orbit coupling a gap in r²SCAN+rVV10 is usually too narrow, so it needn't be nearer the real one than the gap without."], "caution": "Some of these results are doubtful; see the notes after them.", "structure": {"cell": {"a": 4.478, "b": 4.32, "c": 6.234, "beta": 92.43}, "sites": [["Sn", "1a", 0, 0, 0], ["Ge", "1b", 0.4589, 0.5, 0.5198], ["Te", "1a", 0.0429, 0, 0.4858], ["Te", "1b", 0.5253, 0.5, 0.9706]], "relaxed_in": "r²SCAN+rVV10", "starting_structure": "an ordered model of a disordered alloy, made by putting other elements into a structure from the Materials Project or the Crystallography Open Database and relaxing it with the learned potential PET-OMat", "slab": {"atoms": 48, "thickness_A": 25.9, "surface_cell": {"a": 6.23, "b": 8.96, "gamma": 87.6}}}, "values": {"surface_energy_J_per_m2": 0.4, "ionisation_energy_eV": 4.33, "electron_affinity_eV": 4.19, "ionisation_energy_hse06_eV": 4.35, "electron_affinity_hse06_eV": 4.1, "gap_at_face_eV": 0.14, "tensile_surface_stress_averaged_over_directions_N_per_m": 0.2, "outer_atoms_move_out_from_slab_middle_A": {"Ge": -0.49, "Te": 0.05}}, "ground_state": {"method": "r²SCAN+rVV10", "program": "dft", "energy_above_hull_meV_per_atom": 34, "magnetic_order": "none"}, "notes_on_the_results": {"notes": ["The values leave out spin–orbit coupling, which takes the crystal's gap from 0.14 to 0.00 eV, and can move both band edges. If it inverts the bands, the real face may have states that cross the gap.", "Another cut of this face gives 0.4 J/m².", "The remaining notes are on the crystal's structure and ground state.", "In r²SCAN+rVV10, a gap as narrow as this crystal's is often half the real one, or less."]}, "run_times": {"this_property": ["The learned potential PET-OMat, first guess at the structure, which DFT may not use (4 atoms): 8 s on 4 vCPUs (Intel Xeon).", "The learned potential PET-OMat, screening and relaxations of candidate slabs, 6 runs (at most 128 atoms): from 26 s (1 face) to 1.8 min (13 faces) on 16 vCPUs, summing to 4.3 min.", "r²SCAN+rVV10 single point, 18 runs: from 13 s (32 atoms, 6 k-points, cell with vacuum) to 78 s (48 atoms, 20 k-points, cell with vacuum) on 16 vCPUs (AMD EPYC), summing to 10 min.", "r²SCAN+rVV10 single point, 6 runs: from 11 s (4 atoms, 280 k-points) to 30 s (8 atoms, 160 k-points) on 4 vCPUs, summing to 1.8 min.", "r²SCAN+rVV10 relaxation in a fixed cell, 4 runs (12 k-points, cell with vacuum): from 52 s (32 atoms, 7 steps) to 91 s (32 atoms, 5 steps) on 16 vCPUs, summing to 4.9 min.", "r²SCAN+rVV10 single point with band energies, 2 runs (48 atoms, 20 k-points, bands at 20 k-points, cell with vacuum): 1.9 to 2.3 min each on 16 vCPUs (AMD EPYC).", "r²SCAN+rVV10 single point with band energies, 2 runs (4 atoms, bands at 1 k-point): 9 s (144 k-points) and 9 s (168 k-points) on 4 vCPUs (AMD EPYC).", "HSE06 single point with band energies, 3 runs (4 atoms, 144 k-points, bands at 5 k-points): 19 to 25 s each on 16 vCPUs (AMD EPYC), summing to 64 s.", "HSE06 single point, 2 runs (32 atoms, 6 k-points, cell with vacuum): 13 to 15 min each on 16 vCPUs (AMD EPYC).", "Together these used 14 vCPU-hours.", "These runs were for 9 cuts of its faces together."]}}